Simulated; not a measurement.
{"film": "amorphous Ga–Zn oxide (Ga:Zn = 2:1)", "defect": "an added O₂ molecule", "series": "O₂ molecules in amorphous Ga–Zn oxide (Ga:Zn = 2:1), from site to site", "method": "Plane-wave PAW DFT in our DFT code, at the one k-point (¼, ¼, ¼) and at the film's own fixed lattice. r²SCAN found the structures, with the middle of a smooth cutoff at 330 eV in the searches and then at 540 eV. HSE06, DD-PBE0 and HISS are single points at those structures, at 510 eV. DD-PBE0 has 1/ε∞ = 0.313 of exact exchange, by the film's calculated ε∞, and HISS is a double range-separated hybrid. An even number of electrons was relaxed without spin, and then tested for a lower magnetic state in r²SCAN, but not in the hybrids. \"HSE06, relaxed\" is no single point, but has each structure converged again in HSE06. At each charge DFT relaxed starting structures about the site. Where a first round of those gave a form of the wanted sort, with an even number of electrons, a learned potential proposed more. The lowest form of that sort was taken, which needn't be the lowest in the cell. Where hops were searched, it then settled, step by step, into any lower minimum that it reaches with its charge kept, either over less than 0.2 eV or, if that minimum is no hop away, by a way no higher than its lowest hop. The film wasn't annealed about it. The two added O stay bonded: as a molecule at 0, a superoxide at −1 and a peroxide at −2. Unlike other even forms, the molecule was relaxed with spin, as a triplet, and has to keep at least 1.4 of its spin of 2 on its own atoms. Two separate added O may lie lower, and so may the charge −4, as two oxide ions. The first starts lay within about 3.5 Å of the chosen O, and were followed wherever they relaxed to. No dispersion correction was added, which would lower a molecule's energy in the film. Its turning and rattling are treated as harmonic vibrations, which is crude in a wide void. A formation energy has the Fermi level at the same method's conduction edge, counts O from ½O₂ at rest, and has Kumagai and Oba's correction for a charge's images. A level (q/q′) is the Fermi level at which those charges' lowest forms tie. Unless they say otherwise, levels are counted from the same method's conduction edge in the perfect cell, with its atoms at rest, so a positive one is in the band. The valence edge is that cell's highest filled level, and a level under it means that the holes would rather be in the band. Two charges' forms may lie at different places, and what is calculated from both then includes the energy of that move. The edges are from a 2×2×2 mesh through Γ. Electrons that spread over more than a quarter of the atoms are the band's, and give no value. Atoms' charges and spins, lengths and harmonic wavenumbers are r²SCAN's, the last with all but the defect's own atoms held. A free energy adds the ideal gases, those atoms' modes and an O₂'s spin states, less the chosen O's three modes for each O of the film that those atoms include or replace, and no other change in the film's vibrations or edges. To see whether the glass itself had relaxed, each of r²SCAN's forms was undone and relaxed, which can miss a gain. A form one hop away wasn't, and may include one. It's the end of a hop that was recorded, and others may end lower. In, Ga and Zn count as bonded to O, F or N within 2.65, 2.35 and 2.5 Å, and to Cl within 0.35 more. Two anions are bonded within 2.1 Å, or 2.3 with Cl. A metal's count of O leaves out an added O₂. Its bond to O is broken or made if it passes that length by 0.15 Å on both sides. Coordinates are in Å from the middle of the defect's anions, or from the O that has most of a lone hole, as are a form's distances to the chosen site and to other forms. The film's change leaves out any atom that is added or taken out, with its bonds.", "film's_making": "The film is modelled by 8 cubic, periodic and stoichiometric cells of 168 atoms, with no surface and no hydrogen of their own. A learned potential cooled each from a melt, at 10 K/ps from 1,900 to 700 K, at no pressure. r²SCAN relaxed the cells to zero pressure, though a cube keeps a shear stress of about 1 GPa, and aged them: it put a vacancy (neutral, and +2) or a proton at each O, or a hydride beside each metal atom, relaxed, undid that and relaxed again, and kept any form that was over 0.04 eV lower with no O–O or metal–metal bond. A wider search can still find lower ones. A sputtered or ALD film isn't made so, and its structure may differ.", "known_errors": "At 30 sites of ten such defects in three compositions, r²SCAN's search was repeated with up to twice the starts and other random shakes. Of their 55 forms, 51 kept their energy within 0.05 eV. The other four differed by 0.3 to 0.5 eV (20 to 35% of r²SCAN's mean gap), two each way, so a search can miss a lower form. In cells four times as large, relaxed again in r²SCAN at the lower cutoff and with no new search, 55 formation energies moved by 0.13 eV, and 39 levels by 0.12 (root mean squares; both about 9% of that gap). Those of charged added O, of two holes and of two trapped electrons moved by up to 0.5. At the same structures, 16 r²SCAN levels differed in VASP by 0.04 eV, and 47 formation energies by 0.08 (root mean squares; 3 and 6% of that gap). From each method's conduction edge, 27 two-electron levels of added O, and of N, F or Cl in an O's place, lay on average 0.60 eV higher in r²SCAN than in the RPA with G₀W₀'s edge, and 0.42 higher in HSE06 (20 and 14% of G₀W₀'s gap). DD-PBE0's and HISS's differed from the RPA's by 2 and 4% of it (root mean squares).", "lab_check": "No energy or level of this defect in an amorphous film was compared with a measurement, so those and their trends with composition are unchecked. We found no sound measured energy of a peroxide of In, Ga or Zn. In crystals, the enthalpies of making Li₂O₂, SrO₂ and BaO₂ from their metals' oxides and O₂ were compared with measured ones, at 298 K and with r²SCAN's harmonic modes. HSE06's were too high by 0.29 eV for each added O (a root mean square; 49% of their size), which misses our bar of 0.2 eV, DD-PBE0's by 49%, HISS's by 41% and r²SCAN's by 27%. HSE06's changes between metals were off by 17% of the measured changes, within our bar of 50%. HSE06's gap of amorphous InGaZnO₄ is 21% under measured ones, and DD-PBE0's and HISS's are 8 to 9% over.", "cell": {"atoms": "Ga48 Zn24 O96", "side_Å": 12.84, "film's_density_g/cm³": 5.08}, "site": "cell 6, site 140, an O that was chosen beside its cell's widest void", "cell's_gap_eV": {"r²SCAN": 2.04, "HSE06": 3.28, "DD-PBE0": 4.63, "HISS": 4.24, "HSE06, relaxed": 3.31}, "calculated_static_permittivity_in_the_correction": 10.4, "charges": [{"charge": "0", "starting_structures": "28, of which 2 shared their charge with a band, or had another spin on the molecule", "it_is": "a triplet O₂ molecule", "bonds": ["O–O at 1.210 Å"], "its_anions": [{"atom": "O", "its_metals_(and_how_many_O_each_has)": "Zn at 2.44 Å (3 O)", "Bader_charge_e": -0.07, "spin": 0.9}, {"atom": "O", "its_metals_(and_how_many_O_each_has)": "none", "Bader_charge_e": -0.03, "spin": 0.94}], "from_the_chosen_site_Å": 2.95, "film's_change": {"furthest_move": "Zn by 0.17 Å"}, "its_own_atoms'_wavenumbers_cm⁻¹": [1552, 175, 170, 157, 126, 94], "formation_energy_eV": {"r²SCAN": 0.29, "HSE06": 0.71, "DD-PBE0": 0.68, "HISS": 0.65, "HSE06, relaxed": 0.7}, "to_add_for_a_free_energy_eV": {"against": "0.2 bar of O₂", "100 °C": 0.62, "250 °C": 0.85}}, {"charge": "−1", "starting_structures": "14", "it_is": "a superoxide ion", "bonds": ["O–O at 1.329 Å"], "its_anions": [{"atom": "O", "its_metals_(and_how_many_O_each_has)": "Zn at 2.05 Å (3 O)", "Bader_charge_e": -0.41, "spin": 0.44}, {"atom": "O", "its_metals_(and_how_many_O_each_has)": "Ga at 2.09 Å (4 O)", "Bader_charge_e": -0.38, "spin": 0.48}], "from_the_chosen_site_Å": 3.12, "film's_change": {"furthest_move": "O by 0.29 Å"}, "atoms_within_3.5_Å_xyz": "O 0.55 0.32 0.20; O -0.55 -0.32 -0.19; Ga -1.25 0.81 -1.81; Zn 2.14 -0.97 0.31; O 0.36 0.15 -2.66; O -1.20 2.32 -0.77; Zn -0.07 -3.05 0.90; O 1.61 -2.76 0.10; Ga 2.08 0.93 -2.25; O 3.03 -0.05 -1.08; O 0.05 0.87 3.10; O -2.54 -0.82 1.86; O -1.63 -2.92 -0.32; Zn 0.47 3.31 -0.79; O -2.72 -0.28 -2.13; Ga -0.05 2.58 2.35", "its_own_atoms'_wavenumbers_cm⁻¹": [1176, 400, 314, 214, 188, 147], "highest_filled_Kohn–Sham_level,_where_it's_over_the_valence_edge_and_lies_at_the_defect,_from_the_conduction_edge_eV": {"r²SCAN": -0.85, "HSE06": -2.17, "DD-PBE0": -3.56, "HISS": -3.26, "HSE06, relaxed": -2.0}, "formation_energy_eV": {"r²SCAN": -0.32, "HSE06": -0.21, "DD-PBE0": -0.77, "HISS": -0.65, "HSE06, relaxed": -0.24}, "of_which_the_images'_correction_in_r²SCAN_eV": 0.13, "to_add_for_a_free_energy_eV": {"against": "0.2 bar of O₂", "100 °C": 0.7}}, {"charge": "−2", "starting_structures": "40", "it_is": "a peroxide ion", "bonds": ["O–O at 1.471 Å"], "its_anions": [{"atom": "O", "its_metals_(and_how_many_O_each_has)": "Ga at 1.93 Å (4 O), Zn at 2.02 Å (5 O)", "Bader_charge_e": -0.72}, {"atom": "O", "its_metals_(and_how_many_O_each_has)": "Ga at 2.05 Å (4 O), Zn at 2.06 Å (3 O)", "Bader_charge_e": -0.71}], "from_the_chosen_site_Å": 4.77, "film's_change": {"furthest_move": "O by 1.44 Å", "move_over_0.5_Å": "2 O and 2 Zn", "bonds_broken": "2 Zn–O", "bonds_made": "2 Ga–O and 2 Zn–O"}, "atoms_within_3.5_Å_xyz": "O 0.52 0.52 -0.04; O -0.52 -0.52 0.04; Zn -1.60 -0.27 -1.70; Ga 0.84 1.66 1.48; Ga 0.13 -2.05 1.24; Zn 0.97 1.50 -1.75; O -0.96 1.20 2.10; O 1.70 -1.36 1.91; O 1.00 -2.76 -0.30; Ga -2.44 1.48 0.94; Zn 0.78 -2.03 -2.09; O 1.71 -0.39 -2.53; O -0.54 1.00 -2.86; O -2.97 0.77 -0.74; O 1.91 2.51 0.17; O -1.58 -2.09 2.00; O -1.01 -1.73 -2.80", "its_own_atoms'_wavenumbers_cm⁻¹": [890, 571, 441, 345, 265, 207], "highest_filled_Kohn–Sham_level,_where_it's_over_the_valence_edge_and_lies_at_the_defect,_from_the_conduction_edge_eV": {"r²SCAN": -1.33, "HSE06": -2.58, "DD-PBE0": -3.95, "HISS": -3.61, "HSE06, relaxed": -2.46}, "formation_energy_eV": {"r²SCAN": -0.81, "HSE06": -0.91, "DD-PBE0": -2.05, "HISS": -1.79, "HSE06, relaxed": -0.96}, "of_which_the_images'_correction_in_r²SCAN_eV": 0.4, "to_add_for_a_free_energy_eV": {"against": "0.2 bar of O₂", "100 °C": 0.77}}], "between_the_charges'_forms_in_r²SCAN_Å": {"0 and −1": 0.3, "0 and −2": 6.3, "−1 and −2": 6.4}, "levels_from_the_conduction_edge_eV": {"(0/−2)": {"r²SCAN": -0.55, "HSE06": -0.81, "DD-PBE0": -1.37, "HISS": -1.22, "HSE06, relaxed": -0.83}, "(0/−1)": {"r²SCAN": -0.61, "HSE06": -0.92, "DD-PBE0": -1.45, "HISS": -1.3, "HSE06, relaxed": -0.94}, "(−1/−2)": {"r²SCAN": -0.49, "HSE06": -0.7, "DD-PBE0": -1.28, "HISS": -1.14, "HSE06, relaxed": -0.72}}, "correlation_energy_U,_the_second_electron's_level_less_the_first's_eV": {"r²SCAN": 0.11, "HSE06": 0.22, "DD-PBE0": 0.18, "HISS": 0.16, "HSE06, relaxed": 0.21}, "stablest_of_these_charges_at_the_conduction_edge,_before_any_hop": {"r²SCAN": "−2", "HSE06": "−2", "DD-PBE0": "−2", "HISS": "−2", "HSE06, relaxed": "−2"}, "those_methods_agree_on_it": true, "note_on_the_runs": "A run of rough relaxations has up to four, with the time of all and the steps of the longest.", "run_times": ["rough r²SCAN relaxations of a search, in our DFT code, 7 runs (170 atoms): 571 to 1,468 s each on 8 vCPUs (AMD EPYC, Intel Xeon).", "rough r²SCAN relaxations of a search, in our DFT code, 29 runs (168 to 170 atoms): 83 to 1,632 s each on 4 vCPUs (AMD EPYC, Intel Xeon).", "relaxations with a learned potential, and not DFT, 2 runs (170 atoms): 6 to 9 s each on one shared H100.", "r²SCAN relaxation and single point, in our DFT code (170 atoms): 466 s on 16 vCPUs (AMD EPYC).", "single points in HSE06, DD-PBE0, HISS, with the search for lower states, in our DFT code, 4 runs (168 to 170 atoms): 40 to 190 s each on one H100.", "HSE06 relaxation and single point, in our DFT code, 4 runs (168 to 170 atoms): 21 to 66 s each on one H100.", "r²SCAN force constants by finite differences, in our DFT code, 4 runs (168 to 170 atoms): 509 to 2,882 s each on 8 vCPUs (Intel Xeon).", "r²SCAN relaxation and single point, in our DFT code, 3 runs (168 to 170 atoms): 165 to 304 s each on 8 vCPUs (AMD EPYC).", "the molecule O₂ in each method, in our DFT code (2 atoms): 43 s on one H200.", "single points in r²SCAN, HSE06, DD-PBE0, HISS, with the search for lower states, in our DFT code (168 atoms): 120 s on one H100.", "single points in HSE06, with the search for lower states, in our DFT code (168 atoms): 36 s on one H100."]}